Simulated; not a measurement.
{"formula": "BaSb2Se4", "space_group": "P2_1/c", "property": "point defect", "of": {"defect": "N on Se's site", "site": ["Se", "4e", 0.3978, 0.0758, 0.3967]}, "method": {"name": "HSE06 supercell at one k-point, with the atoms held where r²SCAN+rVV10 left them after a search in PBEsol, and corrected for its size", "program": "VASP 6.6.1, with our DFT code for the band gap and the permittivities, and pydefect 0.10.1 for the correction"}, "notes": ["Charges from +1 to −1 were calculated, in a supercell of 112 atoms whose images lie 12.5 Å apart. There, at one mean-value k-point, away from Γ, VASP relaxed twelve defect structures with PBEsol, and then, with r²SCAN+rVV10, the best at each charge that the defect held. A relaxation stops, often at its first step in the second functional, once it is predicted to gain under 4 meV more in the first or 8 meV in the second, and that gain is counted. One that runs out of steps may have up to 50 meV left. The size correction (after Kumagai and Oba) uses a static permittivity of 17 to 50 by axis. Of three sites it is on the one that is lowest at a charge of −1, by 0.09 and 1.00 eV in PBEsol. Its other charges were started only there, and on another site its levels may differ. Of the eight sites that Se has, only three were calculated.", "Only the nearest neighbours are listed, so longer bonds may be left out.", "The remaining notes are on the crystal's structure and ground state.", "The gap in r²SCAN+rVV10 is typically 20 to 30% too narrow, by our tests."], "caution": "Some of these results are doubtful; see the notes after them.", "structure": {"cell": {"a": 8.572, "b": 20.863, "c": 12.495, "beta": 132.21}, "sites": [["Ba", "4e", 0.1572, 0.1913, 0.1053], ["Ba", "4e", 0.3378, 0.7039, 0.8951], ["Sb", "4e", 0.0106, 0.5058, 0.3551], ["Sb", "4e", 0.1611, 0.6224, 0.1422], ["Sb", "4e", 0.3773, 0.1108, 0.882], ["Sb", "4e", 0.3956, 0.0347, 0.5936], ["Se", "4e", 0.0168, 0.0362, 0.6654], ["Se", "4e", 0.1906, 0.6454, 0.3595], ["Se", "4e", 0.2017, 0.2172, 0.8564], ["Se", "4e", 0.2321, 0.1553, 0.5717], ["Se", "4e", 0.2343, 0.5879, 0.6787], ["Se", "4e", 0.3174, 0.7301, 0.1461], ["Se", "4e", 0.3643, 0.0584, 0.0695], ["Se", "4e", 0.3978, 0.0758, 0.3967]], "relaxed_in": "r²SCAN+rVV10", "starting_structure": "a measured one from the Crystallography Open Database"}, "values": {"host_band_gap_eV": 1.64, "stable_charges": null, "transition_levels": [{"charges": "+1/-1", "above_valence_band_eV": null, "below_conduction_band_eV": null}]}, "ground_state": {"method": "r²SCAN+rVV10", "program": "our DFT code", "energy_above_hull_meV_per_atom": 0, "magnetic_order": "none"}, "notes_on_the_results": {"notes": ["VASP then ran HSE06 on two of the defect's structures and on the perfect cell, with the atoms held. Those are the states that were stable in r²SCAN or might become so, and the hybrid hasn't tested any other charge. The valence-band top is the perfect cell's highest level, moved by r²SCAN's step from its k-point to the true top, and the gap of 1.6 eV is HSE06's by our DFT code. These values leave out spin–orbit coupling, which narrows the ground state's gap by 0.07 eV.", "As the Fermi level rises through the gap, the defect's charge seems to go from +1 to −1. (+1/−1) isn't settled: at a charge of 0, the search for a trapped hole found only one that has at most a quarter of its orbital on any one atom, and whose depth this method can't give. Whatever that state's energy, the charges +1 and −1 cross 0.20 eV above the valence-band top and 1.45 eV below the conduction-band bottom, so the acceptor level is at least that deep. The charge of +1 may not be stable at all, since the state at a charge of 0 may lie lower.", "Counting from the valence-band top, the study from r²SCAN+rVV10's energies, in the same gap, has (+1/−1) unsettled at 0.11 eV.", "At a charge of −1, it has 3 Sb at 2.09 to 2.24 Å, where Se had 3 Sb at 2.62 to 3.08 Å and 2 Ba at 3.33 to 3.64 Å (of which 2 Ba are now 3.61 to 4.28 Å away), and lies 0.7 Å off the site. At a charge of +1, it has 1 Se at 1.90 Å, 1 Sb at 2.05 Å and 1 Ba at 2.80 Å, where Se had 3 Sb at 2.62 to 3.08 Å and 2 Ba at 3.33 to 3.64 Å (of which 1 Ba is now 4.33 Å away and 2 Sb are now 3.54 to 4.16 Å away), and lies 1.5 Å off the site."], "on_the_method": {"known_error": "Only two deep acceptors' levels were checked, which were 0.06 and 0.13 eV deeper than measured."}}, "run_times": {"this_property": ["Our DFT code, r²SCAN single point, 2 runs (56 atoms): 21 s (8 k-points) and 43 s (24 k-points) on 16 vCPUs (AMD EPYC).", "Our DFT code, r²SCAN single point with band energies, 6 runs (56 atoms, 8 k-points): from 32 s (bands at 11 k-points) to 1.9 min (bands at 53 k-points) on 16 vCPUs (AMD EPYC), summing to 7.0 min.", "Our DFT code, r²SCAN single point with band energies (56 atoms, 16 k-points, bands at 4 k-points): 3.2 min on 4 vCPUs (Intel Xeon).", "Our DFT code, HSE06 single point with band energies (56 atoms, 4 k-points, bands at 3 k-points): 95 min on 32 vCPUs (Intel Xeon).", "Our DFT code, r²SCAN DFPT Γ-point phonons, permittivity and Born charges with their ground state (56 atoms, 12 k-points, further k-points of its own for the field's response): 17 min on 16 vCPUs (AMD EPYC).", "Our DFT code, r²SCAN DFPT Γ-point phonons with their ground state (56 atoms, 36 k-points): 32 s on one H100 GPU.", "pydefect, finite-size charge corrections, 20 runs: 2 to 9 s each on 4 vCPUs (AMD EPYC), summing to 74 s.", "Its runs, timed or not, include those on the perfect crystal, and the semilocal search for the defect's structures."]}}